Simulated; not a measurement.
{"formula": "AgF", "space_group": "P6_3/mmc", "property": "spin–orbit splittings at the band edges", "method": {"name": "r²SCAN with spin–orbit coupling", "program": "dft", "known_error": "In our tests on 11 semiconductors with no atom heavier than tellurium, r²SCAN's split-off energies were typically 5% under the measured ones (in Carrier and Wei, arXiv:cond-mat/0403409), while its gaps are usually too narrow, and its spin splittings have had only one test against measurement (Sakano et al., arXiv:1205.3005)."}, "notes": ["The bands, and so the gap, were made self-consistent with spin–orbit coupling, with no atom moved.", "The crystal has an inversion, which with time reversal keeps every level twofold, so no band's spins are split.", "The remaining notes are on the crystal's structure and ground state.", "A crystal with this formula and space group has been made, but this one began from another, predicted structure, and needn't have the same arrangement of atoms.", "r²SCAN puts Cu's and Ag's filled d levels too high, so such a compound's gap is typically 1 to 2 eV too narrow, and can close."], "caution": "The crystal's structure or ground state is in some doubt; see the notes after the results.", "values": {"r²SCAN_gap_without_the_coupling_eV": 0.23, "r²SCAN_gap_with_the_coupling_eV": 0.19, "valence_top_at": "H", "conduction_bottom_at": "Γ", "valence_spin_splitting_meV": 0, "valence_spin_splitting_coefficient_α_eV_Å": 0, "conduction_spin_splitting_meV": 0, "conduction_spin_splitting_coefficient_α_eV_Å": 0}, "measured": ["Measured on AgF (Fm-3m): band gap 2.8 eV.", "Measured on AgF (rocksalt, Fm-3m): band gap 2.8 eV (indirect)."], "structure": {"cell": {"a": 4.117, "c": 4.861}, "sites": [["Ag", "2c", "1/3", "2/3", 0.25], ["F", "2d", "1/3", "2/3", 0.75]], "relaxed_in": "r²SCAN", "starting_structure": "a calculated one from the Alexandria database"}, "ground_state": {"method": "r²SCAN", "program": "dft", "energy_above_hull_meV_per_atom": 98, "magnetic_order": "none"}, "notes_on_the_results": {"notes": ["Without the coupling, neither edge is a threefold level that lies clear of the other bands, so no split-off energy is given.", "The remaining notes are on the crystal's structure and ground state.", "The crystal lies 98 meV per atom above another structure of this formula, one from our own calculations in space group P6_3/mmc too but with its atoms arranged differently.", "Another structure of this formula, a measured one (COD 9008598) in space group Fm-3m, lies 78 meV per atom below the crystal."]}, "run_times": {"this_property": ["r²SCAN+SOC single point with band energies (4 atoms, 294 k-points, with a search for the band edges over many further k-points): 12 s on 4 vCPUs (Intel Xeon)."]}}